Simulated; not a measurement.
{"material": "ZnO with Be on 25% of the cation sites, as a (0001) film at -3% biaxial strain", "series": ["ZnO with n Be on cation sites, in a cell of 48 formula units, as a film at -3% strain: the number n changes", "ZnO with 12 Be on cation sites, in a cell of 48 formula units, as a film: the strain changes", "ZnO with 12 X on cation sites, in a cell of 48 formula units, as a film at -3% strain: the element X changes"], "method": "Plane-wave PAW DFT in our DFT code, with static nuclei, in a neutral periodic cell of 48 formula units, Zn36Be12O48. Structures were searched with the learned potential PET-MAD, which also proposed the steps, and relaxed on r²SCAN+rVV10's forces at the k-point (¼, ¼, ¼). Values in r²SCAN, PBEsol and LDA are each relaxed again in that functional, on its own lattice, and HSE06's are single points on the r²SCAN+rVV10 structures. Energies, gaps and charges are taken on four k-points that include Γ, after a search for lower electronic states, which also tries spin in the main method, and in the others if the gap is narrow. A gap is between the last filled and the first empty level there, a defect's included. The smooth cutoff is centred at 570 eV, or 510 eV in HSE06. The film is a bulk cell with no surfaces, whose plane is held at this strain from the same composition's stress-free wurtzite phase (positive is tensile). Its height is free. The cations are in one fixed quasi-random arrangement. Coordinations are Hoppe's effective ones, with their weighted bond lengths. The layered structure is the wurtzite's own cell, relaxed with each column's mean buckling held at zero, so it needn't be a minimum. Two cells' levels are lined up by the mean electrostatic potential at their O atoms. There is no vibrational, surface or interface energy.", "known_errors": ["The checks against measurements give mean differences, for r²SCAN+rVV10 unless another method is named. Our marks were set beforehand. A value's is in brackets, and changes between compositions or stresses have to be within 50% of their size, with 80% going the right way.", "The lattice constant a, against AlScN and GaScN films: 0.8% off on 13 values (mark 1%); the changes are 31% off; 9 of 9 go the right way. This met our marks.", "The ratio c/a, against AlScN, AlBN, GaScN and ZnMgO films: 0.9% off on 20 values (mark 1.5%); the changes are 33% off; 12 of 12 go the right way. This met our marks.", "The HSE06 gap, against AlScN, AlBN, AlYN and ZnMgO films: 12% off on 13 values (mark 10%); the changes are 39% off; 7 of 8 go the right way. This missed our marks.", "The dopant's share past which rock salt is lower than wurtzite, against where it first appears in films: 33% off on 4 values (mark 25%). This missed our marks. It's 49% against 35 to 40% in AlScN, 37% against 58% in ZnMgO, and 19% against 30% in AlCrN.", "Other dopants weren't checked, nor the effects of vacancies or strain.", "VASP's r²SCAN+rVV10 differs by 1% on 7 energies (of 339 meV per formula unit on average).", "In undoped crystals, on 33 energies (of 350 meV per formula unit on average), the differences from the RPA are 3% for r²SCAN+rVV10, 5% for r²SCAN, 9% for PBEsol, 6% for LDA and 4% for HSE06.", "A doped cell's stress-free phases are searched twice, the second time harder. So a lower form may remain.", "Another quasi-random arrangement of the dopants changed 36 energies between phases by 5% on average, and 27 meV per formula unit at most."], "energy_over_the_wurtzite_phase_meV_per_formula_unit": {"layered hexagonal (held flat)": {"r²SCAN+rVV10": 301.1, "r²SCAN": 280.5, "PBEsol": 281.4, "LDA": 316.3, "HSE06": 261.2, "methods_agree_on_the_sign": "yes"}}, "lowest_of_these": {"r²SCAN+rVV10": "wurtzite", "r²SCAN": "wurtzite", "PBEsol": "wurtzite", "LDA": "wurtzite", "HSE06": "wurtzite"}, "changes": {"from": "ZnO with Be on 25% of the cation sites, as a (0001) film at 0% biaxial strain", "the layered hexagonal (held flat) phase's energy over the wurtzite phase's, in meV per formula unit": {"r²SCAN+rVV10": 65.7, "r²SCAN": 56.7, "PBEsol": 50.1, "LDA": 59.1, "HSE06": 29.3, "methods_agree_on_the_sign": "yes"}, "the wurtzite phase's gap, in eV": {"r²SCAN+rVV10": -0.03, "r²SCAN": -0.03, "PBEsol": -0.03, "LDA": -0.02, "HSE06": -0.03, "methods_agree_on_the_sign": "too close to tell"}, "the wurtzite phase's last filled and first empty levels, in eV": {"HSE06": [0.12, 0.09]}}, "phases": {"wurtzite": {"search": "PET-MAD relaxed 17 starts, of which 17 kept this phase, and r²SCAN+rVV10 refined 1.", "r²SCAN+rVV10": {"a_A": 2.996, "c_A": 5.132, "c_over_a": 1.713, "mean_u": 0.3695, "least_and_most_buckling_of_a_column_A": [0.25, 0.88], "volume_per_cation_site_A3": 19.95, "by_element": {"Zn": {"coordination": 4.0, "bond_A": 1.94, "bader_charge_e": 1.28}, "Be": {"coordination": 3.9, "bond_A": 1.653, "bader_charge_e": 1.76}, "O": {"coordination": 3.4, "bond_A": 1.815, "bader_charge_e": -1.4}}, "mean_stress_in_the_plane_GPa": -8.5}, "r²SCAN": {"a_A": 3.005, "c_A": 5.146}, "PBEsol": {"a_A": 2.999, "c_A": 5.145}, "LDA": {"a_A": 2.963, "c_A": 5.069}, "gap_eV": {"r²SCAN+rVV10": 2.06, "r²SCAN": 2.09, "PBEsol": 1.53, "LDA": 1.67, "HSE06": 3.39}}, "layered hexagonal (held flat)": {"r²SCAN+rVV10": {"a_A": 2.996, "c_A": 5.649, "c_over_a": 1.885, "mean_u": 0.5, "least_and_most_buckling_of_a_column_A": [0.0, 0.0], "volume_per_cation_site_A3": 21.95, "by_element": {"Zn": {"coordination": 3.5, "bond_A": 1.922, "bader_charge_e": 1.29}, "Be": {"coordination": 3.1, "bond_A": 1.557, "bader_charge_e": 1.75}, "O": {"coordination": 2.7, "bond_A": 1.746, "bader_charge_e": -1.41}}, "mean_stress_in_the_plane_GPa": -6.8}, "r²SCAN": {"a_A": 3.005, "c_A": 5.726}, "PBEsol": {"a_A": 2.999, "c_A": 5.748}, "LDA": {"a_A": 2.963, "c_A": 5.634}, "gap_eV": {"r²SCAN+rVV10": 1.86, "r²SCAN": 1.9, "PBEsol": 1.41, "LDA": 1.51, "HSE06": 3.14}, "last_filled_and_first_empty_levels'_shifts_from_the_wurtzite_phase_eV": {"HSE06": [-0.08, -0.33]}}}, "r²SCAN+rVV10_structure_of_the_wurtzite_phase": {"cell_A": [[8.988, 0.0, 0.0], [0.0, 10.378, 0.0], [0.0, 0.0, 10.265]], "fractional_positions": {"Zn": "0.0079 0.9856 0.0020; 0.1835 0.2411 0.9937; 0.9926 0.1711 0.2510; 0.1655 0.4223 0.2474; 0.0088 0.9964 0.5051; 0.1778 0.2501 0.5105; 0.0038 0.1609 0.7525; 0.1821 0.4201 0.7466; 0.0025 0.5097 0.0098; 0.0076 0.6779 0.2413; 0.1833 0.9119 0.2508; 0.9998 0.5059 0.4929; 0.1840 0.7473 0.5056; 0.0104 0.6682 0.7632; 0.1918 0.9131 0.7564; 0.3399 0.1624 0.2471; 0.5000 0.4182 0.2422; 0.4863 0.2547 0.5155; 0.3435 0.5038 0.9865; 0.4924 0.7555 0.0104; 0.4981 0.9106 0.2484; 0.4878 0.7456 0.4979; 0.4910 0.9180 0.7589; 0.8287 0.2481 0.0079; 0.6543 0.1757 0.2360; 0.6540 0.0084 0.5030; 0.8275 0.2567 0.4949; 0.6541 0.1728 0.7639; 0.8303 0.4161 0.7520; 0.6552 0.4881 0.0123; 0.8249 0.7525 0.0091; 0.8207 0.9170 0.2509; 0.6564 0.4997 0.4975; 0.8259 0.7498 0.5016; 0.6506 0.6516 0.7521; 0.8261 0.9120 0.7625", "Be": "0.1866 0.7550 0.9963; 0.3464 0.0010 0.9944; 0.4948 0.2397 0.9836; 0.3360 0.0041 0.4985; 0.3381 0.1657 0.7481; 0.4905 0.4133 0.7524; 0.3402 0.6619 0.2367; 0.3319 0.5040 0.4517; 0.3389 0.6616 0.7523; 0.6550 0.0060 0.0022; 0.8292 0.4283 0.2515; 0.6632 0.6605 0.2530", "O": "0.0028 0.9936 0.1911; 0.1681 0.2510 0.1822; 0.0041 0.1706 0.4391; 0.1862 0.4251 0.4414; 0.0072 0.9834 0.6937; 0.1887 0.2389 0.6996; 0.9992 0.1602 0.9400; 0.1646 0.4165 0.9365; 0.9791 0.4976 0.1975; 0.1980 0.7412 0.1660; 0.0062 0.6806 0.4299; 0.1936 0.9237 0.4422; 0.0022 0.4992 0.6809; 0.1939 0.7352 0.6921; 0.0234 0.6929 0.9533; 0.1988 0.9097 0.9484; 0.3393 0.0008 0.1541; 0.4881 0.2586 0.1450; 0.3354 0.1465 0.4343; 0.4740 0.4224 0.4316; 0.3396 0.0236 0.6674; 0.4750 0.2610 0.7019; 0.3521 0.1486 0.9189; 0.5012 0.3889 0.9187; 0.3336 0.5187 0.1782; 0.5023 0.7273 0.2003; 0.3306 0.6475 0.4038; 0.4773 0.9233 0.4388; 0.3598 0.5126 0.7116; 0.4787 0.7443 0.6891; 0.3219 0.6794 0.9194; 0.5026 0.9325 0.9492; 0.6598 0.0040 0.1631; 0.8273 0.2794 0.1956; 0.6518 0.1773 0.4245; 0.8297 0.4248 0.4127; 0.6621 0.0029 0.6881; 0.8302 0.2433 0.6825; 0.6477 0.1578 0.9526; 0.8346 0.4207 0.9370; 0.6814 0.5099 0.2016; 0.8070 0.7393 0.1969; 0.6594 0.6682 0.4149; 0.8279 0.9241 0.4374; 0.6419 0.4767 0.6857; 0.8279 0.7388 0.6902; 0.6583 0.6601 0.9386; 0.8057 0.9302 0.9498"}}, "run_times": ["one phase's search with PET-MAD, and its r²SCAN+rVV10 relaxations in our DFT code, 2 runs (96 atoms): 110 to 216 s each on 8 vCPUs (AMD EPYC, Intel Xeon).", "one phase's r²SCAN+rVV10 relaxations in our DFT code as a clamped film, with starts and steps from PET-MAD (96 atoms): 286 s on 8 vCPUs (Intel Xeon).", "one route's r²SCAN+rVV10 relaxations and elastic bands in our DFT code, with starts and steps from PET-MAD (96 atoms): 1,538 s on 8 vCPUs (AMD EPYC 9755).", "r²SCAN+rVV10 single points in our DFT code, with a search for lower electronic states and Bader charges (96 atoms): 433 s on 8 vCPUs (AMD EPYC 9755).", "the phases, bands and saddle relaxed again in r²SCAN, in our DFT code, with steps from PET-MAD (96 atoms): 956 s on 8 vCPUs (AMD EPYC 9755).", "r²SCAN single points in our DFT code, with a search for lower electronic states (96 atoms): 161 s on 8 vCPUs (AMD EPYC 9755).", "the phases, bands and saddle relaxed again in PBEsol, in our DFT code, with steps from PET-MAD (96 atoms): 844 s on 8 vCPUs (AMD EPYC 9755).", "PBEsol single points in our DFT code, with a search for lower electronic states (96 atoms): 81 s on 8 vCPUs (AMD EPYC 9755).", "the phases, bands and saddle relaxed again in LDA, in our DFT code, with steps from PET-MAD (96 atoms): 2,101 s on 8 vCPUs (AMD EPYC 9755).", "LDA single points in our DFT code, with a search for lower electronic states (96 atoms): 64 s on 8 vCPUs (AMD EPYC 9755).", "HSE06 single points in our DFT code, with a search for lower electronic states (96 atoms): 31 s on one H100."]}